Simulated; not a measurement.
{"formula": "Sc6SeO12", "space_group": "R-3", "property": "relaxed structure and formation energy", "method": {"name": "r²SCAN", "program": "dft", "known_error": "On oxides and halides in our tests, it missed measured formation enthalpies by 0.07 eV per atom and volumes by 1% on average. Its competing phases and elements may have used one too. Put on one zero, their energies agreed within 0.13 meV per atom in nine of ten, but about one magnetic run in fifty ended in another state."}, "notes": ["A learned potential took the relaxation's first steps, and DFT finished it. No distortion of lower symmetry was looked for, except any that an order of spins or orbitals brings, so the crystal may be unstable against one.", "The hull is built from a list of measured and predicted phases of these elements, in the same method. Most of those were relaxed by a learned potential and then loosely by DFT, which in a few left the potential's cell as it was.", "In our tests the cohesive energies of 22 transition metals missed by 0.4 eV per atom on average, and a compound carries its elements' errors in proportion.", "A label such as O1 counts that element's sites, in the structure's order.", "The formation energy is relative to hcp Sc (ferromagnetic in r²SCAN, unlike the real metal; the moments lower that metal by about 40 meV per Sc atom), trigonal Se and O₂ molecules.", "Our list of phases has no other structure of this formula, so none was compared.", "The gap in r²SCAN is typically 20 to 30% too narrow, by our tests."], "structure": {"cell": {"a": 9.091, "c": 8.712}, "sites": [["Sc", "18f", 0.0406, 0.2545, 0.6417], ["Se", "3a", 0, 0, 0], ["O", "18f", 0.0283, 0.2225, 0.3993], ["O", "18f", 0.0399, 0.1841, 0.8875]], "relaxed_in": "r²SCAN", "before_relaxation": {"source": "a calculated one from the Alexandria database", "space_group": "R-3", "cell": {"a": 9.175, "c": 8.804}, "sites": [["Sc", "18f", 0.0401, 0.2541, 0.6408], ["Se", "3a", 0, 0, 0], ["O", "18f", 0.0282, 0.2223, 0.3993], ["O", "18f", 0.0394, 0.1854, 0.8872]]}}, "values": {"formation_energy_eV_per_atom": -3.198, "energy_above_hull_meV_per_atom": 2, "cohesive_energy_eV_per_atom": 6.4, "band_gap_eV": 3.35, "gap_is_direct": false, "least_direct_gap_eV": 3.36, "density_g_per_cm3": 4.32, "volume_Å3_per_atom": 10.94, "magnetic_order": "none", "dimensions_of_bonding": 3, "is_polar": false, "nearest_neighbours_Å": {"Se–O": 1.81, "Sc–O": 2.02}, "neighbours": {"Sc": "7 O at 2.02 to 2.50 Å", "Se": "6 O at 1.81 Å [SeO₆ octahedron, angles 86 to 94°]", "O1": "4 Sc (1 at 2.02, 1 at 2.06 and 2 at 2.13 Å)", "O2": "1 Se at 1.81 Å and 3 Sc (1 at 2.23, 1 at 2.26 and 1 at 2.50 Å)"}, "shortest_distances_of_other_pairs_Å": {"Sc–Sc": 3.28}, "lowest_mixture_of_other_formulas": [{"formula": "Sc2O3", "space_group": "Ia-3", "share_of_atoms": 0.702, "formation_energy_eV_per_atom": -3.857, "structure_is_from": "the Materials Project"}, {"formula": "Sc2(SeO4)3", "space_group": "P2_1/c", "share_of_atoms": 0.298, "formation_energy_eV_per_atom": -1.654, "structure_is_from": "the Materials Project"}], "energy_above_that_mixture_meV_per_atom": 2}, "notes_on_the_results": {"notes": ["Through its 7 O, Sc shares edges with 8 Sc and 1 Se, and corners with 2 Sc and 1 Se. Through its 6 O, Se shares edges with 6 Sc, and corners with 6 Sc.", "The relaxed crystal is itself among the listed phases, one from Alexandria.", "No moments survive from a start with parallel spins.", "The band gap is indirect, from a point near k = (0.21, 0.57, 0.18) to Γ. The least direct gap lies at Γ. Here k is in the reciprocal axes of the conventional cell."]}, "run_times": {"relaxation_and_ground_state": ["The learned potential PET-MAD, first guess at the structure, which DFT may not use (19 atoms): 12 s on 4 vCPUs (AMD EPYC).", "r²SCAN single point, 2 runs (19 atoms): 13 s (54 k-points, spin-polarised) and 16 s (176 k-points) on 4 vCPUs (AMD EPYC).", "r²SCAN relaxation (19 atoms, 54 k-points, 5 steps): 7 s on 16 vCPUs (AMD EPYC).", "r²SCAN single point with band energies (19 atoms, 54 k-points, bands at 71 k-points): 6 s on 16 vCPUs (AMD EPYC).", "r²SCAN single point with band energies (19 atoms, 54 k-points, bands at 19 k-points): 10 s on 4 vCPUs (AMD EPYC).", "Together these used 6.9 vCPU-minutes."]}}